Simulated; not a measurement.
{"formula": "Fe2SeS", "space_group": "P4mm", "property": "infrared spectrum", "method": {"name": "r²SCAN+rVV10, from the harmonic vibrations at Γ and the Born charges, with those charges from Berry phases, and with the electronic permittivity in HSE06", "program": "dft", "known_error": "In our tests of r²SCAN on 200 measured infrared and Raman lines of 41 crystals, half of the frequencies were within 1.6% and nine in ten within 7%, soft ones worst, but no intensity was compared with a measurement; none of those tests was on a magnet."}, "notes": ["In our tests HSE06's electronic permittivity was 5% below the measured one in MnO, and 7 to 25% below PBEsol+U's in four oxides.", "By symmetry, the optical modes are B1, seen in Raman spectra alone; and 2A1 + 3E, seen in both Raman and infrared spectra.", "Only a few kinds of bond are examined in naming a mode's motion, so it may also stretch others.", "The magnetic order has less symmetry than the atoms, and the modes are averaged over its domains, so any splitting that it causes is left out.", "The lines are at their harmonic, transverse frequencies. Stability away from Γ wasn't calculated. Intensities are areas, averaged over directions and for a mole of the formula as it's written. A relative one has the largest as 100, and is null where symmetry forbids the line. Brackets give the direction of the field that is absorbed. Only the main shares of the kinetic energy are given.", "The remaining notes are on the crystal's structure and ground state.", "In square sheets of Fe in tetrahedra, r²SCAN gives moments that are too large, and often a gap. Real crystals with such sheets are mostly metals, with smaller moments or, as in FeSe and LiFeAs, no magnetic order.", "r²SCAN+rVV10 can choose the wrong magnetic order, or give one to a crystal that really has none."], "caution": "Some of these results are doubtful; see the notes after them.", "values": {"infrared_active_lines": 5, "strongest_line_cm-1": 247, "its_intensity_km_per_mol": 70.4, "total_intensity_km_per_mol": 160, "highest_polar_longitudinal_frequency_cm-1": 337, "lines": [{"frequency_cm-1": 140, "symmetry": "E (⊥ c)", "relative_intensity": 0, "raman_active": true, "kinetic_energy": "Fe 44%, Se 35%, S 22%"}, {"frequency_cm-1": 186, "symmetry": "B1", "relative_intensity": null, "raman_active": true, "kinetic_energy": "Fe 100%"}, {"frequency_cm-1": 228, "symmetry": "A1 (∥ c)", "relative_intensity": 0, "raman_active": true, "kinetic_energy": "Se 60%, S 24%, Fe 15%", "motion": "stretches Fe–Se"}, {"frequency_cm-1": 247, "symmetry": "E (⊥ c)", "relative_intensity": 100, "raman_active": true, "kinetic_energy": "Fe 66%, Se 29%", "motion": "stretches Fe–Se"}, {"frequency_cm-1": 320, "symmetry": "A1 (∥ c)", "relative_intensity": 28, "raman_active": true, "kinetic_energy": "S 61%, Fe 35%", "motion": "stretches Fe–S"}, {"frequency_cm-1": 335, "symmetry": "E (⊥ c)", "relative_intensity": 98, "raman_active": true, "kinetic_energy": "S 59%, Fe 40%", "motion": "stretches Fe–S"}]}, "structure": {"cell": {"a": 3.865, "c": 5.261}, "sites": [["Fe", "2c", 0.5, 0, 0], ["Se", "1a", 0, 0, 0.277], ["S", "1b", 0.5, 0.5, 0.7657]], "relaxed_in": "r²SCAN+rVV10", "starting_structure": "a calculated one from the Alexandria database"}, "ground_state": {"method": "r²SCAN+rVV10", "program": "dft", "energy_above_hull_meV_per_atom": 0, "magnetic_order": "antiferromagnetic"}, "notes_on_the_results": {"notes": ["Those differ slightly, which adds to the error of any difference between the runs, and can by itself fail a check.", "The second strongest line, at 335 cm⁻¹, is 98% as strong as the strongest, so a small error could make them change places.", "The Born charges, as means over directions and each element's atoms, are 0.78 for Fe, −0.69 for Se and −0.87 for S.", "The remaining notes are on the crystal's structure and ground state.", "The crystal's relaxation moved far from the starting structure.", "The crystal's relaxation began in space group Pm with 4 atoms in the primitive cell, and ended within 0.03 Å of the higher symmetry of space group P4mm.", "In its magnetic order, a distortion strains the crystal by up to 2.3%, which is averaged out in the structure that is given."]}, "run_times": {"this_property": ["r²SCAN+rVV10 finite-difference Γ-point phonons with their ground state (8 atoms, 294 k-points, spin-polarised): 40 min on 16 vCPUs (Intel Xeon).", "r²SCAN+rVV10 single point with Berry-phase polarisation (8 atoms, 294 k-points, spin-polarised): 93 s on 16 vCPUs (Intel Xeon).", "r²SCAN+rVV10 single point with Berry-phase polarisation, 24 runs (8 atoms, 294 k-points, spin-polarised): 26 to 75 s each on 16 vCPUs, summing to 18 min.", "HSE06 single point (8 atoms, 4×4×4 k-mesh, spin-polarised): 53 s on 16 vCPUs (Intel Xeon).", "HSE06 DFPT permittivity and Born charges with their ground state (8 atoms, 4×4×4 k-mesh, 4×4×4 k-mesh for the field's response in a reduced basis, 384-point k-mesh for the sum of the electric susceptibility, 18-point k-mesh for the exact exchange in that response, spin-polarised): 1.7 h on 32 vCPUs (Intel Xeon).", "Together these used 70 vCPU-hours."]}}